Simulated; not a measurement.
{"formula": "MgMnI4", "space_group": "C2/m", "property": "relaxed structure and formation energy", "method": {"name": "r²SCAN+U+rVV10 (U = 1.7 eV on Mn)", "program": "our DFT code", "known_error": "On oxides and halides with a U in our tests, it missed measured formation enthalpies by 0.03 eV per atom and volumes by 2% on average. Its competing phases and elements may have used any of our builds. Put on one zero, their energies agreed within 0.13 meV per atom in nine of ten, but about one magnetic run in fifty ended in another state."}, "notes": ["A learned potential took the relaxation's first steps, and DFT finished it. No distortion of lower symmetry was looked for, except any that an order of spins or orbitals brings, so the crystal may be unstable against one.", "The values with spin–orbit coupling rest on a further run, with no atom moved and the spins started along c. All the others leave it out. In our tests on six compounds, our DFT code and VASP differed by 0.01 eV per atom on average in the coupling's effect on the formation energy.", "The hull is built from a list of measured and predicted phases of these elements, in the same method. Most of those were relaxed by a learned potential and then loosely by DFT, which in a few left the potential's cell as it was.", "The energies of the metals with a U, and of O₂, F₂ and Cl₂, each have a shift that is fitted to measured formation enthalpies.", "A label such as I1 counts that element's sites, in the structure's order.", "The formation energy is relative to hcp Mg, Mn's fitted energy and solid I₂.", "Its gap is called direct or indirect in the zone of the magnetic cell, which is twice as large as the crystal's primitive cell and folds its bands.", "In our tests on five chlorides and bromides, the gap in r²SCAN with a U was up to 1.5 eV too narrow.", "With spin–orbit coupling a gap in r²SCAN+U+rVV10 is usually too narrow, so it needn't be nearer the real one than the gap without.", "r²SCAN+U+rVV10 can choose the wrong magnetic order, or give one to a crystal that really has none."], "values": {"formation_energy_eV_per_atom": -1.035, "energy_above_hull_meV_per_atom": 0, "band_gap_eV": 3.12, "gap_is_direct": false, "least_direct_gap_eV": 3.14, "density_g_per_cm3": 4.76, "volume_Å3_per_atom": 34.11, "magnetic_order": "antiferromagnetic", "kind_of_order_is_decided_in_this_method": true, "net_moment_μB_per_formula_unit": 0.0, "formation_energy_with_spin_orbit_eV_per_atom": -1.017, "band_gap_with_spin_orbit_eV": 2.95, "dimensions_of_bonding": 2, "is_polar": false, "nearest_neighbours_Å": {"Mg–I": 2.92, "Mn–I": 2.92}, "neighbours": {"Mg": "6 I at 2.92 Å [MgI₆ octahedron]", "Mn": "6 I at 2.92 Å [MnI₆ octahedron]", "I1": "2 Mn at 2.92 Å and 1 Mg at 2.92 Å", "I2": "2 Mg at 2.92 Å and 1 Mn at 2.92 Å"}, "lowest_mixture_of_other_formulas": [{"formula": "MnI2", "space_group": "P-3m1", "share_of_atoms": 0.5, "formation_energy_eV_per_atom": -0.848, "structure_is_from": "the Materials Project"}, {"formula": "MgI2", "space_group": "P-3m1", "share_of_atoms": 0.5, "formation_energy_eV_per_atom": -1.223, "structure_is_from": "the Materials Project"}], "energy_above_that_mixture_meV_per_atom": 0}, "structure": {"cell": {"a": 15.491, "b": 4.149, "c": 7.186, "beta": 117.6}, "sites": [["Mg", "2a", 0, 0, 0], ["Mn", "2d", 0, 0.5, 0.5], ["I", "4i", 0.1215, 0, 0.455], ["I", "4i", 0.3784, 0, 0.0452]], "relaxed_in": "r²SCAN+U+rVV10 (U = 1.7 eV on Mn)", "before_relaxation": {"source": "a calculated one from the Alexandria database", "space_group": "C2/m", "cell": {"a": 16.94, "b": 4.172, "c": 7.256, "beta": 115.12}, "sites": [["Mg", "2a", 0, 0, 0], ["Mn", "2d", 0, 0.5, 0.5], ["I", "4i", 0.1081, 0, 0.4436], ["I", "4i", 0.3912, 0, 0.0605]]}}, "notes_on_the_results": {"notes": ["Through its 6 I, Mg shares edges with 2 Mg and 4 Mn. Through its 6 I, Mn shares edges with 4 Mg and 2 Mn.", "The strongest bonds, judged by their lengths, form layers, and the shortest contact between those is I–I at 4.26 Å.", "Another structure of this formula, one from Alexandria in space group P2/m, lies 1 meV per atom above the crystal, which counts as a tie, and has nearly the same volume.", "Occupations of the d shells' natural orbitals, out of 1 for each spin, with U = 1.7 eV on Mn: Mn, majority 1.00 × 5 and minority 0.11 × 2, 0.02 × 3."]}, "run_times": {"relaxation_and_ground_state": ["The learned potential PET-OMat, first guess at the structure, which DFT may not use (6 atoms): 12 s on 4 vCPUs (Intel Xeon).", "Our DFT code, r²SCAN+U+rVV10 single point, 13 runs (spin-polarised): from 7 s (6 atoms, 36 k-points, light settings) to 21 s (12 atoms, 24 k-points, light settings) on 4 vCPUs (Intel Xeon), summing to 2.9 min.", "Our DFT code, r²SCAN+U+rVV10 single point, 3 runs (12 atoms, spin-polarised, light settings): from 5 s (48 k-points) to 11 s (40 k-points) on 16 vCPUs, summing to 22 s.", "Our DFT code, r²SCAN+U+rVV10 relaxation, 5 runs (spin-polarised): from 3 s (6 atoms, 48 k-points, 2 steps) to 23 s (12 atoms, 120 k-points, 2 steps) on 16 vCPUs, summing to 81 s.", "Our DFT code, r²SCAN+U+rVV10 single point with band energies, 3 runs (12 atoms, spin-polarised): from 14 s (24 k-points, bands at 8 k-points) to 34 s (120 k-points, bands at 52 k-points) on 16 vCPUs (Intel Xeon), summing to 75 s.", "Our DFT code, r²SCAN+U+rVV10+SOC single point with band energies, 2 runs (12 atoms, 24 k-points): 40 s (bands at 8 k-points) and 50 s (with a search for the band edges over many further k-points) on 16 vCPUs (Intel Xeon).", "Together these used 84 vCPU-minutes."]}}